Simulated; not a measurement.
{"formula": "Sr2CrNbO6", "space_group": "C2/m", "property": "dielectric response", "method": {"name": "r²SCAN+U (U = 1 eV on Cr) finite displacements for the vibrations and the Born charges, by forces and Berry phases, and HSE06 perturbation theory for the electronic permittivity, at 0 K, in its magnetic order and averaged over that order's domains", "program": "dft", "known_error": "In our tests of this method on magnetic insulators in which HSE06 gave a value, most of them with a U, the electronic permittivity was typically 5% from the measured one (12 crystals, whose mean errors reached 10%), and the static one typically 7% (15, many measured at room temperature, whose mean errors reached 21%)."}, "notes": ["Perturbation theory here doesn't take r²SCAN with spin, so the electronic permittivity is HSE06's, on the same structure.", "The indices and the reflectance, at normal incidence, hold well below the gap and above the vibrations, and the polarisability is by Clausius and Mossotti's relation. A single permittivity is a mean over directions, and the single index and the reflectance follow from the mean electronic permittivity. The principal indices are listed lowest first, and the birefringence is their spread.", "Tensors have x along a and y in the plane of a and b, and a Born tensor is that of the atom at its site's listed position, with a row for each direction of the field. An element's sites are numbered in the structure's order.", "The listed frequencies are harmonic, at Γ and transverse, with each degenerate set given once. Stability away from Γ wasn't calculated.", "The remaining notes are on the crystal's structure and ground state.", "In our tests on oxides, the gap in r²SCAN with a U missed measured ones by 0.5 eV on average, and was about as often too wide as too narrow.", "r²SCAN+U can choose the wrong magnetic order, or give one to a crystal that really has none."], "values": {"static_permittivity": 23.2, "electronic_permittivity": 4.7, "ionic_permittivity": 18.5, "refractive_index": 2.17, "principal_refractive_indices": [2.163, 2.165, 2.173], "birefringence": 0.01, "reflectance_below_the_gap": 0.136, "electronic_polarisability_Å3_per_formula_unit": 16.2, "static_permittivity_tensor": [[22.9, 0, 1.1], [0, 24.2, 0], [1.1, 0, 22.6]], "electronic_permittivity_tensor": [[4.69, 0, -0.02], [0, 4.69, 0], [-0.02, 0, 4.71]], "born_charges_e": [{"site": "Sr", "mean": 2.55, "tensor": [[2.54, 0, -0.06], [0, 2.54, 0], [0.01, 0, 2.56]]}, {"site": "Cr", "mean": 3.94, "tensor": [[3.97, 0, 0.11], [0, 3.9, 0], [-0.11, 0, 3.96]]}, {"site": "Nb", "mean": 7.38, "tensor": [[7.38, 0, -0.3], [0, 7.34, 0], [0.29, 0, 7.43]]}, {"site": "O1", "mean": -2.74, "tensor": [[-3.92, 0, -1.3], [0, -1.69, 0], [-1.43, 0, -2.62]]}, {"site": "O2", "mean": -2.73, "tensor": [[-2.15, -0.84, 0.73], [-0.79, -3.23, 1.33], [0.67, 1.26, -2.82]]}], "infrared_active_frequencies_cm-1": [139, 142, 157, 275, 280, 302, 317, 320, 322, 374, 376, 377, 566, 568, 575], "permittivity_that_each_adds": [2.85, 2.59, 1.8, 0.05, 0.08, 0.26, 2.49, 2.46, 2.73, 0.26, 0.29, 0.34, 0.81, 0.79, 0.74], "other_optical_frequencies_cm-1": [47, 47, 126, 133, 136, 153, 423, 430, 433, 615, 616, 830], "highest_polar_longitudinal_frequency_cm-1": 788}, "measured": ["Measured on SrCr0.5Nb0.5O3 (alloy): static permittivity 35 (ceramic, microwave frequency).", "Measured on Sr2CrNbO6 (phase not stated): static permittivity 35 (ceramic, microwave)."], "structure": {"cell": {"a": 9.654, "b": 5.572, "c": 5.594, "beta": 125.39}, "sites": [["Sr", "4i", 0.2503, 0, 0.7516], ["Cr", "2a", 0, 0, 0], ["Nb", "2d", 0, 0.5, 0.5], ["O", "4i", 0.2501, 0, 0.2887], ["O", "8j", 0.0198, 0.2499, 0.7696]], "relaxed_in": "r²SCAN+U (U = 1 eV on Cr)", "starting_structure": "a calculated one from the Alexandria database"}, "ground_state": {"method": "r²SCAN+U", "program": "dft", "energy_above_hull_meV_per_atom": 0, "magnetic_order": "antiferromagnetic"}, "notes_on_the_results": {"notes": ["Of the 18.5 that the ions add to the mean permittivity, 2.85 comes from the vibration at 139 cm⁻¹ (kinetic energy 57% Sr, 24% O and 11% Nb), 2.73 from that at 322 cm⁻¹ (51% O and 45% Nb) and 2.59 from that at 142 cm⁻¹ (57% Sr, 23% O and 12% Nb). The polar vibrations' mean frequency, weighted by what each adds and taken over inverse squares, is 205 cm⁻¹.", "The lowest optical vibration's kinetic energy is 100% O, and the highest one's 100% O.", "The structure's symmetry forbids piezoelectricity.", "For comparison, the crystal was relaxed again and calculated wholly in PBEsol, with a U of 2.8 eV on Cr. Its volume there is 1.6% smaller, and its space group is P-1. Its gap on the k-mesh is then 2.01 eV. That gives a mean electronic permittivity of 5.73 and a static one of 24.1, with the lowest vibration at 27 cm⁻¹. That relaxation, and any run in PBEsol with phonons or Berry phases, count in this record's times, but not in its values."]}, "run_times": {"this_property": ["r²SCAN+U finite-difference Γ-point phonons with their ground state (20 atoms, 64 k-points, spin-polarised): 11 min on 16 vCPUs (Intel Xeon).", "r²SCAN+U single point with Berry-phase polarisation, 31 runs (20 atoms, 144 k-points, spin-polarised): 23 to 98 s each on 16 vCPUs, summing to 28 min.", "HSE06 single point (20 atoms, 24 k-points, spin-polarised): 44 s on 16 vCPUs (Intel Xeon).", "HSE06 DFPT permittivity and Born charges with their ground state (20 atoms, 24 k-points, further k-points of its own for the field's response, spin-polarised): 17 min on 32 vCPUs (Intel Xeon).", "PBEsol+U single point (20 atoms, 36 k-points, spin-polarised): 14 s on 4 vCPUs (AMD EPYC).", "PBEsol+U relaxation, 3 runs (20 atoms, spin-polarised): from 9 s (36 k-points, 2 steps) to 18 s (36 k-points, 12 steps) on 16 vCPUs (AMD EPYC), summing to 44 s.", "PBEsol+U single point with band energies, 2 runs (20 atoms, 150 k-points, spin-polarised): 17 s (bands at 30 k-points) and 33 s (bands at 144 k-points) on 16 vCPUs (AMD EPYC).", "PBEsol+U DFPT Γ-point phonons, permittivity and Born charges with their ground state (20 atoms, 64 k-points, further k-points of its own for the field's response, spin-polarised): 6.3 min on 16 vCPUs (Intel Xeon).", "Together these used 22 vCPU-hours."]}}